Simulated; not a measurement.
{"formula": "Zr3B4", "space_group": "Immm", "property": "relaxed structure and formation energy", "method": {"name": "r²SCAN", "program": "dft", "known_error": "On alloys and other crystals with few anions or none in our tests, it missed measured formation enthalpies by 0.05 eV per atom and volumes by 1.5% on average. Its competing phases and elements may have used one too. Put on one zero, their energies agreed within 0.13 meV per atom in nine of ten, but about one magnetic run in fifty ended in another state."}, "notes": ["A learned potential took the relaxation's first steps, and DFT finished it. No distortion of lower symmetry was looked for, except any that an order of spins or orbitals brings, so the crystal may be unstable against one.", "The hull is built from a list of measured and predicted phases of these elements, in the same method. Most of those were relaxed by a learned potential and then loosely by DFT, which in a few left the potential's cell as it was.", "In our tests the cohesive energies of 22 transition metals missed by 0.4 eV per atom on average, and a compound carries its elements' errors in proportion.", "The states at the Fermi level are averaged over about 0.1 eV.", "A label such as Zr1 counts that element's sites, in the structure's order.", "Our list of phases has no other structure of this formula, so none was compared."], "caution": "Some of these results are doubtful; see the notes after them.", "structure": {"cell": {"a": 3.211, "b": 3.551, "c": 14.894}, "sites": [["Zr", "2a", 0, 0, 0], ["Zr", "4j", 0.5, 0, 0.1826], ["B", "4i", 0, 0, 0.4377], ["B", "4j", 0.5, 0, 0.3747]], "relaxed_in": "r²SCAN", "before_relaxation": {"source": "a calculated one from the Alexandria database", "space_group": "Immm", "cell": {"a": 3.21, "b": 3.556, "c": 14.957}, "sites": [["Zr", "2a", 0, 0, 0], ["Zr", "4j", 0.5, 0, 0.1828], ["B", "4i", 0, 0, 0.4376], ["B", "4j", 0.5, 0, 0.3753]]}}, "values": {"formation_energy_eV_per_atom": -0.873, "energy_above_hull_meV_per_atom": 38, "cohesive_energy_eV_per_atom": 6.85, "band_gap_eV": 0.0, "states_at_fermi_level_per_eV_per_atom": 0.41, "unenhanced_sommerfeld_coefficient_mJ_per_K2_per_mol_of_atoms": 0.97, "density_g_per_cm3": 6.2, "volume_Å3_per_atom": 12.13, "magnetic_order": "ferromagnetic", "kind_of_order_is_decided_in_this_method": false, "net_moment_μB_per_formula_unit": 0.24, "dimensions_of_bonding": 3, "is_polar": false, "nearest_neighbours_Å": {"B–B": 1.86, "Zr–B": 2.52}, "neighbours": {"Zr1": "12 B (8 at 2.57 and 4 at 2.58 Å) and 8 Zr (4 at 3.16, 2 at 3.21 and 2 at 3.55 Å)", "Zr2": "7 B (2 at 2.52, 4 at 2.54 and 1 at 2.86 Å) and 10 Zr at 3.12 to 3.55 Å", "B1": "3 B at 1.86 Å and 6 Zr (2 at 2.52 and 4 at 2.57 Å)", "B2": "2 B at 1.86 Å (119° apart) and 7 Zr (4 at 2.54, 2 at 2.58 and 1 at 2.86 Å)"}, "lowest_mixture_of_other_formulas": [{"formula": "ZrB2", "space_group": "P6/mmm", "share_of_atoms": 0.857, "formation_energy_eV_per_atom": -1.063, "structure_is_from": "the Materials Project"}, {"formula": "Zr", "share_of_atoms": 0.143}], "energy_above_that_mixture_meV_per_atom": 38}, "notes_on_the_results": {"notes": ["The formation energy is relative to ω-Zr (lower in r²SCAN than its usual form) and α-rhombohedral B.", "The relaxed crystal is itself among the listed phases, one built by analogy with a form of Ti₃B₄.", "The magnetic order is undecided, since the lowest states are too close to rank with confidence. DFT often gives a metal weak moments that the real one lacks, so this one's may not be real."]}, "run_times": {"relaxation_and_ground_state": ["The learned potential PET-MAD, first guess at the structure, which DFT may not use (7 atoms): 14 s on 4 vCPUs (AMD EPYC).", "r²SCAN single point, 8 runs (7 atoms): from 6 s (512 k-points, light settings) to 34 s (512 k-points, spin-polarised, light settings) on 4 vCPUs (AMD EPYC), summing to 1.9 min.", "r²SCAN single point, 5 runs (spin-polarised): from 8 s to 14 s (both of those: 14 atoms, 256 k-points, light settings) on 16 vCPUs (AMD EPYC), summing to 50 s.", "r²SCAN relaxation, 3 runs (7 atoms): from 8 s (1,125 k-points, 6 steps) to 16 s (1,125 k-points, spin-polarised, 4 steps) on 16 vCPUs (AMD EPYC), summing to 36 s.", "r²SCAN single point with band energies (7 atoms, 1,125 k-points, bands at 451 k-points, spin-polarised): 14 s on 16 vCPUs (AMD EPYC).", "Together these used 35 vCPU-minutes."]}}